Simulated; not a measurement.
{"formula": "Sr2Ir2Zn3", "space_group": "C2/m", "property": "Mössbauer parameters", "of": {"nucleus": "193Ir"}, "method": {"name": "r²SCAN", "program": "dft", "known_error": "These runs use's own PAW data, which differ from the ground state's."}, "notes": ["Spin–orbit coupling is left out, which can move the gradients at and beside Ir. In our tests it moved some heavy elements' by next to nothing, and Bi's in Bi₂Se₃ by over half."], "structure": {"cell": {"a": 10.985, "b": 4.206, "c": 7.37, "beta": 119.32}, "sites": [["Sr", "4i", 0.3628, 0, 0.231], ["Ir", "4i", 0.3724, 0, 0.8055], ["Zn", "2a", 0, 0, 0], ["Zn", "4i", 0.1678, 0, 0.4267]], "relaxed_in": "r²SCAN", "starting_structure": "a calculated one from the Alexandria database"}, "values": {"sites": {"Ir": {"isomer_shift_mm_per_s": 0.69, "quadrupole_splitting_mm_per_s": 4.06, "Vzz_1e21_V_per_m2": 25.1, "asymmetry": 0.56, "Vzz_axis": "at 85° to its shortest bond (to Zn)"}}}, "ground_state": {"method": "r²SCAN", "program": "dft", "energy_above_hull_meV_per_atom": 9, "magnetic_order": "none"}, "notes_on_the_results": {"notes": ["The parameters are for atoms at rest. Velocities are for the γ ray of 73 keV. The splitting has the sign of eQVzz, for the ground level's tabulated quadrupole moment Q of +751 mb (Stone, IAEA, INDC(NDS)-0833, 2021).", "By Löwdin's projections in the DFT code, Ir's d orbitals hold 8.47 electrons, and dxy + dx²−y² − (dxz + dyz)/2 − dz² is −0.10, with z along the axis of Vzz. These counts move charge from anions to cations, so they compare only between sites with like neighbours, and to about 0.03 electron. A positive imbalance makes Vzz more positive, but uneven p orbitals, which aren't counted, often outweigh it.", "The isomer shift is against Ir metal, from the density at the nucleus by a straight line that is fitted to the measured shifts of 7 sites. So few sites make the known error itself unsure, and five of them are complex ions, which we calculated in salts of our own choice."]}, "run_times": {"this_property": ["r²SCAN single point with electric field gradients (7 atoms, 2,673 k-points): 46 s on 16 vCPUs (Intel Xeon).", "r²SCAN single point with electric field gradients on a coarser k-mesh as a check (7 atoms, 1,323 k-points): 92 s on 4 vCPUs (Intel Xeon).", "r²SCAN single point (7 atoms, 672 k-points): 13 s on 16 vCPUs (AMD EPYC).", "Together these used 22 vCPU-minutes."]}}